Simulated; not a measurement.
{"property": "capture of carriers at a defect's level", "host": "bixbyite In₂O₃", "formula": "In2O3", "space_group": "Ia-3", "defect": "Te on a site of O", "symbol": "Te_O", "level": "(+3/+2)", "method": "Every value is calculated by DFT, and not measured, in our plane-wave PAW DFT code. Each is under its method's name: the screened hybrid HSE06; DD-r²SCAN, which is r²SCAN with a share of 1/ε∞ = 0.232 of unscreened exact exchange; the middle-range hybrid HISS; or plain r²SCAN, whose gap is too narrow. The cell has 160 sites, on r²SCAN's lattice, with one mean-value k-point and smooth cutoffs centred on 510 eV (HSE06 and HISS) and 540 eV (DD-r²SCAN and r²SCAN). Each charge's start came from a search of many sites, shapes and spins in r²SCAN and HSE06. HSE06 relaxed those starts. To find two states that a downhill path joins, one charge's structure is then given the other charge and relaxed. Each method relaxed both states at those spins, and followed each along the line through the minima, with closed shells kept unpolarised. Lower electronic states were searched for at both minima's structures, and not at the other points. The points take a looser SCF tolerance than the default, which moved a test's energy by under 0.2 meV. Where the carrier leaves its orbital on the defect, the difference of the two curves is extended as a straight line. Levels have Kumagai and Oba's correction (Phys. Rev. B 89, 195205), and count from that method's own band edges. The ions beyond the cell are added, as a second vibration that a point charge displaces, to the relaxation energies, Huang–Rhys factors, light, barriers and cross-sections. Cross-sections follow Alkauskas, Yan and Van de Walle (Phys. Rev. B 90, 075202), on each method's anharmonic curves. All take HSE06's electron–phonon coupling with the bands within 26 meV of the edge, uncorrected for the cell's charge, and a point charge's Sommerfeld factor at HSE06's harmonic mean mass. That analysis is by our own code. There is no spin–orbit coupling, dispersion term, vibrational entropy or narrowing of the gap by vibrations.", "lab_check": {"result": "This kind missed most of the marks that were set before it was compared with measurements. Only its levels passed. The figures are HSE06's, mostly for Si, Ge and GaN, and no gate oxide or silicon nitride was checked.", "levels": "Passed in HSE06 and DD-r²SCAN, and missed in the other two. 55 of 57 were found, and missed by 0.13 eV on average (10% of the gap), and by up to 0.67. DD-r²SCAN's missed by 0.13, HISS's by 0.18 and r²SCAN's by 0.28. Differences within a host missed by 0.14 eV, which is 90% of their mean size, though those over 0.2 eV had the right sign in 93% of pairs. The only three in oxides (Ga₂O₃ and ZnO) were all about 0.4 eV too shallow (34 to 71% of their depth). HSE06's gaps of GaN and AlN are 8% too narrow, and the other hybrids' 5 to 16% too wide. Oxides' gaps may be further off.", "relaxation_energies": "Missed. 20 were too large by 0.17 eV on average (53% of the measured mean), as an offset and not a factor, and the other hybrids' were larger still. In GaN about 0.07 eV of that comes from how the measured ones are defined. Changes within a host were good to 28%, and those over 0.1 eV had the right sign in 96% of pairs. Ten phonon energies were 37% too low, largely as they leave out the ions beyond the cell.", "light": "Missed. All 16 energies were too low, by 0.45 eV on average (17%; DD-r²SCAN's missed by 12% and HISS's by 11%) and by up to 1.3 in ZnO, though changes over 0.2 eV within a host all had the right sign. Ten widths in GaN were within 11% on average, but their order was unreliable.", "cross_sections": "Missed badly. 30 of 44 got a value. The 16 that release under three times their relaxation energy were off by a median factor of 10, and by up to 10⁵. The other 14 were off by a median factor of about 6,000, and by up to 10¹⁰ or more, nearly all too low, as were all 7 at attractive centres.", "barriers": "Missed. The cross-sections' own had a value for only 11, which missed by 0.02 eV on average, or as much as their size. Of the 16 classical barriers on the curves, 8 were under 0.1 eV, and the rest were 0.12 to 2.3 eV. So a high barrier or a small cross-section here doesn't show that the real capture is slow."}, "known_error": "A random sample, of 69 levels of 25 defects, was repeated in HSE06 in a cell about twice as large, at one k-point. In gaps over 2 eV the levels moved by 0.3% of the gap on average, the relaxation energies by 1.5% of their mean and the barriers by 5% of theirs. In narrower gaps those were 1.3%, 7% and 27%, the last mostly in a few cases. Cross-sections typically moved under twofold, but at worst by over 10⁵ (in Ge). By the later, fuller set of those repeats, about one in nine distances between the minima, and one in seven Huang–Rhys factors, moved by 10% or more. Searching 26 crossings in all coordinates changed their barriers by about 20% of their mean, and lowered 5 by over 0.1 eV. In a small cell, VASP's HSE06 repeated 172 sums of the two relaxation energies to 0.3% of their mean in the wider gaps, and to 0.5% in the narrower. In one more it ended in another electronic state, and was 55% higher. A barrier that rests on an extended curve is rough. Searching 47 defects again, with three times the random moves, found a state that was over 0.1 eV lower at 5 of their 154 stable charges (3%), all in oxides.", "definitions": "Q is the mass-weighted distance along the straight line from the higher charge's minimum (x = 0) to the lower's (x = 1). A charge's relaxation energy is its energy at the other's structure above its own minimum. Its phonon energy is from the cell's curvature along Q about that minimum, and its Huang–Rhys factor counts the phonons in its relaxation. A barrier on the curves is the least classical energy at which the two states meet, with the carrier at its band's edge. Tunnelling or a crossing off the line can make a real activation energy far lower, and a repulsive centre's field adds to it. Marcus's is (released − λ)²/4λ, for the mean relaxation energy λ, where the two are within twofold. A capture is inverted if it releases more than the final charge's relaxation energy. Light's energies are vertical ones, between the level and that band's edge. They're given where they lie in the gap and both charges keep the carrier on the defect, and don't show that it glows. A width is at half height, for a Gaussian. It takes one vibration along the line for all those in the cell, and so is narrower than they would give wherever soft and stiff ones both take part. A cross-section is for direct capture by many phonons alone, into one final structure, and is the coefficient over √(3kT/m), with the density-of-states mass. It leaves out capture through excited or hydrogen-like states, other vibrations, Auger capture and light, so a real one can be far larger. The carrier is taken to be in its band, though many oxides trap holes by themselves. A host's atom between the sites, with an empty site beside it, has sometimes just swung aside by about 1 Å, with its bonds whole. A small v is a vacancy.", "notes_with_values_in_HSE06_unless_they_name_another_method": ["In this host HSE06 traps a hole with no defect, about 0.12 eV from its band's edge. So a defect binds one only by as much as its level is deeper than that.", "Some of these results are doubtful; see the notes after them."], "band_gap_eV": {"HSE06": 2.6, "DD-r²SCAN": 3.52, "HISS": 3.55, "r²SCAN": 1.67}, "level_above_valence_band_eV": {"HSE06": 1.7, "DD-r²SCAN": 2.15, "HISS": 2.11, "r²SCAN": 1.05}, "distance_between_the_minima_u½Å": {"HSE06": 4.98, "DD-r²SCAN": 5.27, "HISS": 5.4, "r²SCAN": 4.75}, "longest_move_of_an_atom_Å": {"HSE06": 0.39, "DD-r²SCAN": 0.42, "HISS": 0.43, "r²SCAN": 0.37}, "part_of_each_relaxation_energy_from_ions_beyond_the_cell_eV": 0.22, "states": [{"charge": 3, "net_spin_μB": 1, "structure_in_HSE06": "One In lies between the sites, with 4 O at 2.11 to 2.33 Å and 1 Te at 2.74 Å. One Te lies between the sites, with 2 O at 2.03 to 2.13 Å and 4 In at 2.74 to 3.15 Å. A 6-fold site of In is empty, 1.53 Å from the In and 1.22 Å from the Te. A 4-fold site of O is empty, 3.11 Å from the In and 1.81 Å from the Te. The two empty sites are 2.18 Å apart. Those two atoms are 2.74 Å apart.", "relaxation_energy_eV": {"HSE06": 1.09, "DD-r²SCAN": 1.15, "HISS": 1.21, "r²SCAN": 0.95}, "phonon_energy_meV": {"HSE06": 21, "DD-r²SCAN": 22, "HISS": 22, "r²SCAN": 20}, "Huang_Rhys_factor": {"HSE06": 43.0, "DD-r²SCAN": 46.0, "HISS": 48.0, "r²SCAN": 39.0}}, {"charge": 2, "net_spin_μB": 0, "structure_in_HSE06": "One In lies between the sites, with 4 O at 2.08 to 2.41 Å and 1 Te at 2.71 Å. One Te lies between the sites, with 1 O at 2.00 Å and 5 In at 2.71 to 3.23 Å. A 6-fold site of In is empty, 1.42 Å from the In and 1.36 Å from the Te. A 4-fold site of O is empty, 3.01 Å from the In and 1.57 Å from the Te. The two empty sites are 2.18 Å apart. Those two atoms are 2.71 Å apart.", "relaxation_is_a_rough_one_from_an_extended_curve_in": "HSE06 and r²SCAN", "relaxation_energy_eV": {"HSE06": 0.96, "DD-r²SCAN": 1.07, "HISS": 1.22, "r²SCAN": 0.72}, "phonon_energy_meV": {"HSE06": 19, "DD-r²SCAN": 19, "HISS": 20, "r²SCAN": 17}, "Huang_Rhys_factor": {"HSE06": 43.0, "DD-r²SCAN": 47.0, "HISS": 54.0, "r²SCAN": 32.0}}], "electron_capture": {"reaction": "Te_O(+3) + e⁻ → Te_O(+2)", "centre": "attractive", "energy_released_eV": {"HSE06": 0.91, "DD-r²SCAN": 1.37, "HISS": 1.44, "r²SCAN": 0.62}, "barrier_rests_on_an_extended_curve_in": "HSE06, DD-r²SCAN, HISS and r²SCAN", "barrier_on_the_curves_eV": {"HSE06": 0.0, "DD-r²SCAN": 0.05, "HISS": 0.02, "r²SCAN": 0.01}, "Marcus's_barrier_eV": {"HSE06": 0.0, "DD-r²SCAN": 0.02, "HISS": 0.01, "r²SCAN": 0.01}, "emitted_light_eV": {"DD-r²SCAN": 0.3, "HISS": 0.22}, "absorbed_light_that_frees_the_carrier_eV": {"HSE06": 1.99, "DD-r²SCAN": 2.52, "HISS": 2.65, "r²SCAN": 1.57}, "direct_multiphonon_cross_section_at_300_K_cm²": {"HSE06": 2.9e-14, "DD-r²SCAN": 9.4e-15, "HISS": 1.9e-14, "r²SCAN": 2.7e-14}, "its_range_among_the_hybrids_in_decades": 0.5, "in_HSE06": {"coupling_eV_per_u½Å": 0.006, "coupling_taken_at": "Te_O(+2)", "Sommerfeld_factor_at_300_K": 22.0, "coefficient_at_300_K_cm³_per_s": 7.4e-07, "cross_section_cm²": {"150 K": 7e-14, "450 K": 1.7e-14}, "its_activation_energy_near_300_K_eV": -0.03}}, "hole_capture": {"reaction": "Te_O(+2) + h⁺ → Te_O(+3)", "centre": "repulsive", "energy_released_eV": {"HSE06": 1.7, "DD-r²SCAN": 2.15, "HISS": 2.11, "r²SCAN": 1.05}, "barrier_rests_on_an_extended_curve_in": "DD-r²SCAN, HISS and r²SCAN", "barrier_on_the_curves_eV": {"r²SCAN": 0.0}, "Marcus's_barrier_eV": {"HSE06": 0.11, "DD-r²SCAN": 0.24, "HISS": 0.16, "r²SCAN": 0.01}, "emitted_light_eV": {"HSE06": 0.61, "DD-r²SCAN": 1.0, "HISS": 0.9, "r²SCAN": 0.1}, "its_width_at_0_K_eV": {"HSE06": 0.39, "DD-r²SCAN": 0.4, "HISS": 0.4}, "absorbed_light_that_frees_the_carrier_eV": {"DD-r²SCAN": 3.22, "HISS": 3.33}, "doubts_on_the_cross_section": "A point charge overstates the repulsion of so heavy or weakly screened a carrier.", "direct_multiphonon_cross_section_at_300_K_cm²": {"HSE06": "under 1e-24", "DD-r²SCAN": "under 1e-24", "HISS": "under 1e-24"}, "in_HSE06": {"coupling_eV_per_u½Å": 0.0049, "coupling_taken_at": "Te_O(+2)", "Sommerfeld_factor_at_300_K": 2.3e-10}}, "agreement_between_methods": {"the_level_lies": {"in the gap's upper half": "HSE06, DD-r²SCAN, HISS and r²SCAN"}, "the_lower_barrier_on_the_curves_is": {"the electron's": "HSE06, DD-r²SCAN and HISS", "neither, within 0.05 eV or both too high": "r²SCAN"}, "the_electron's_capture_is": {"not inverted": "HSE06 and r²SCAN", "inverted": "DD-r²SCAN and HISS"}, "the_hole's_capture_is": {"inverted": "HSE06, DD-r²SCAN, HISS and r²SCAN"}, "range_of_λ_among_the_hybrids_as_percent_of_its_mean": 17}, "atoms_in_HSE06": {"orbital_that_takes_the_carrier": "By Löwdin's projections at x = 0.5 and one k-point, which can make like atoms differ, it has 36% on Te1 (mostly p), 22% on O5 (mostly p) and 6% on O1 (mostly p), and 3% on the half of the atoms that is furthest from the defect.", "bonds_and_near_distances_that_change_most_Å_from_+3_to_+2": ["O5–Te1 2.135 → 2.788", "In3–Te1 3.465 → 3.123", "O5–In6 2.282 → 2.076", "In2–Te1 2.950 → 2.782", "O5–In7 2.224 → 2.109", "O5–In5 2.161 → 2.071"], "columns": "atom | place at x = 0, in Å from the defect's middle | move to x = 1, in Å | moments at x = 0 and 1, in μB | Bader charges likewise", "nearest_atoms": ["In1 | -1.14 -1.15 -0.67 | 0.07 0.07 0.05 | 0.01 0.00 | 1.78 1.76", "Te1 | 0.36 0.48 0.94 | 0.04 0.25 -0.18 | 0.35 0.00 | 0.73 0.29", "O1 | -1.35 1.30 1.66 | 0.04 0.05 -0.06 | 0.12 0.00 | -1.24 -1.24", "O2 | 0.77 -1.90 -1.15 | 0.00 -0.02 0.02 | 0.00 0.00 | -1.30 -1.29", "O3 | -1.85 0.76 -1.22 | -0.05 -0.01 -0.02 | 0.01 0.00 | -1.30 -1.29", "O4 | -1.81 -1.73 1.26 | 0.01 0.01 -0.02 | 0.01 0.00 | -1.29 -1.28", "O5 | 1.12 -1.33 1.78 | 0.09 -0.31 0.21 | 0.18 0.00 | -1.23 -1.30", "In2 | 2.29 2.66 0.44 | 0.01 0.08 -0.03 | 0.05 0.00 | 1.85 1.82", "O6 | -1.58 -1.32 -2.94 | 0.00 -0.01 -0.01 | 0.00 0.00 | -1.32 -1.33", "In3 | -0.44 2.27 -1.92 | 0.06 -0.01 0.08 | 0.03 0.00 | 1.91 1.87", "In4 | 2.00 -0.56 -2.39 | 0.00 -0.01 0.01 | 0.02 0.00 | 1.92 1.91", "O7 | 0.68 0.97 -3.14 | 0.01 0.00 0.00 | 0.01 0.00 | -1.30 -1.30", "O8 | 1.02 3.58 -1.05 | 0.01 0.15 -0.01 | 0.03 0.00 | -1.29 -1.30", "O9 | -1.30 -3.87 -0.98 | -0.01 -0.06 -0.01 | 0.00 0.00 | -1.32 -1.32", "In5 | 2.65 -0.34 2.94 | -0.08 -0.02 -0.05 | 0.01 0.00 | 1.97 1.97", "In6 | -0.35 -2.91 2.53 | 0.04 -0.03 0.01 | 0.00 0.00 | 1.98 1.98", "In7 | 2.28 -2.57 0.35 | -0.02 -0.02 0.08 | 0.01 0.00 | 1.99 1.98", "O10 | 1.08 -4.04 1.32 | 0.01 -0.15 -0.04 | 0.01 0.00 | -1.30 -1.31"]}, "curves_in_HSE06": {"columns": "x | Q in u½Å | the cell's energy in eV above its own minimum, of Te_O(+3) | of Te_O(+2). Brackets mark a point that the curve leaves out, as one charge's electrons are changing their state there or before it, and a dash one that wasn't obtained.", "points": ["-0.81 | -4.04 | 2.684 | (3.455)", "-0.67 | -3.33 | 1.468 | (2.263)", "-0.50 | -2.49 | 0.639 | (1.463)", "-0.38 | -1.91 | 0.316 | (1.146)", "0.00 | 0.00 | 0.000 | (0.674)", "0.25 | 1.25 | 0.064 | 0.454", "0.50 | 2.49 | 0.231 | 0.230", "0.75 | 3.74 | 0.498 | 0.062", "1.00 | 4.98 | 0.863 | 0.000", "1.38 | 6.87 | 1.591 | 0.159", "1.73 | 8.63 | (2.289) | 0.609", "2.10 | 10.47 | – | 1.408", "2.48 | 12.37 | – | 2.613"]}, "host_crystal": {"primitive_cell_Å": ["5.0785 5.0785 5.0785", "5.0785 -5.0785 -5.0785", "-5.0785 5.0785 -5.0785"], "supercell_matrix": [[-1, 1, 0], [-1, -1, -2], [-1, -2, -1]], "nearest_image_Å": 14.4, "means_over_directions_in_r²SCAN": {"optical_permittivity": 4.31, "static_permittivity": 10.5, "mean_longitudinal_optical_phonon_meV": 70}, "masses_of_one_band_and_valley_in_HSE06": {"electron": {"density_of_states": 0.22, "harmonic_mean": 0.22}, "hole": {"density_of_states": 5.0, "harmonic_mean": 4.4}}}, "notes_on_the_results": {"notes_with_values_in_HSE06_unless_they_name_another_method": ["In Te_O(+3), Te has left its site.", "Te_O(+3) is never the lowest charge (a negative U), by at least 0.46 eV: +4 and +2 are equal at 1.54 eV from the valence band's edge.", "This Te_O(+2) lies 0.62 eV above the lowest that was found at that charge, and so is metastable. The level between the two charges' lowest states is at 1.08 eV from the valence band's edge.", "In Te_O(+2), Te has left its site."]}, "run_times": ["HSE06 relaxation and search for lower electronic states in our DFT code, 4 runs (160 atoms): 22 to 48 s each on one H100.", "HSE06 in our DFT code: both charges' relaxations, the points of both curves, and the searches for lower electronic states (160 atoms): 289 s on one H100.", "HSE06 relaxation of the perfect supercell, and band edges in the primitive cell, in our DFT code (160 atoms): 18 s on one H200.", "HSE06 electron–phonon couplings with the band edges in our DFT code (160 atoms): 239 s on one H100.", "DD-r²SCAN in our DFT code: both charges' relaxations, the points of both curves, and the searches for lower electronic states (160 atoms): 286 s on one H100.", "DD-r²SCAN relaxation of the perfect supercell, and band edges in the primitive cell, in our DFT code (160 atoms): 17 s on one H100.", "HISS in our DFT code: both charges' relaxations, the points of both curves, and the searches for lower electronic states (160 atoms): 254 s on one H100.", "HISS relaxation of the perfect supercell, and band edges in the primitive cell, in our DFT code (160 atoms): 38 s on one H200.", "r²SCAN in our DFT code: both charges' relaxations, the points of both curves, and the searches for lower electronic states (160 atoms): 1,278 s on 32 vCPUs (Intel Xeon 6975P-C).", "r²SCAN relaxation of the perfect supercell, and band edges in the primitive cell, in our DFT code (160 atoms): 28 s on 32 vCPUs (AMD EPYC)."]}